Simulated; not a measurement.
{"formula": "Ag2Au5Zn4", "space_group": "P-1", "property": "Bader charges", "method": {"name": "r²SCAN, with Bader's analysis of the density", "program": "our DFT code", "known_error": "In our tests on over 100 crystals, our DFT code's and VASP's mean charges of an element differed by 0.01 e in the median, and by about 0.3 e at most, in perchlorates, where our DFT code's match a calculation with all the electrons."}, "notes": ["A Bader charge is not an oxidation state: in a salt it's usually smaller, and in an alloy it also counts how the atoms share the space.", "Our own script averages the atoms' charges, and gives any maximum of the density on a bond between two like atoms of a non-metal or metalloid to those atoms.", "Electrons between the atoms, as in an electride, count as an atom's unless the density has a maximum there.", "The values leave out spin–orbit coupling."], "structure": {"cell": {"a": 4.918, "b": 5.547, "c": 7.346, "alpha": 81.17, "beta": 76.71, "gamma": 79.72}, "sites": [["Ag", "2i", 0.2829, 0.1204, 0.6222], ["Au", "1a", 0, 0, 0], ["Au", "2i", 0.2206, 0.6512, 0.5086], ["Au", "2i", 0.4393, 0.2939, 0.9313], ["Zn", "2i", 0.069, 0.5429, 0.1749], ["Zn", "2i", 0.225, 0.0725, 0.2746]], "relaxed_in": "r²SCAN", "starting_structure": "a calculated one from the Alexandria database"}, "values": {"mean_charges_e": {"Ag": 0.04, "Au": -0.43, "Zn": 0.52}, "mean_basin_volumes_Å3": {"Ag": 16.8, "Au": 21.4, "Zn": 12.5}}, "ground_state": {"method": "r²SCAN", "program": "our DFT code", "energy_above_hull_meV_per_atom": 85, "magnetic_order": "none"}, "run_times": {"this_property": ["Our DFT code, r²SCAN single point with Bader charges (11 atoms, 486 k-points): 21 s on 16 vCPUs (AMD EPYC)."]}}